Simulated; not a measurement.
{"formula": "Tb6OsI10", "space_group": "P-1", "property": "dielectric response", "method": {"name": "PBEsol+U (U = 2.5 eV on Os) perturbation theory, at 0 K", "program": "our DFT code", "known_error": "In our tests of PBEsol on magnetic insulators, nearly all with a U, the electronic permittivity was typically 17% above the measured one (17 crystals, whose mean errors ran from 5 to 40%), and the static one typically 15% off, mostly too high, and at worst by about 43% (19, many measured at room temperature), but no tested crystal had a moment on a 4d or 5d metal."}, "notes": ["The values leave out spin–orbit coupling.", "The remaining notes are on the crystal's structure and ground state.", "Tb is calculated as trivalent, with its 4f electrons held in the core, so their moment and levels are left out. Its PAW file is pslibrary's, regenerated with an added f projector that was set by agreement with VASP.", "The ground state leaves out spin–orbit coupling, which may narrow or close its gap.", "r²SCAN+rVV10 can choose the wrong magnetic order, or give one to a crystal that really has none."], "caution": "The crystal's structure or ground state is in some doubt; see the notes after the results.", "values": {"static_permittivity": null, "electronic_permittivity": null, "ionic_permittivity": null, "refractive_index": null, "principal_refractive_indices": null, "birefringence": null, "reflectance_below_the_gap": null, "electronic_polarisability_Å3_per_formula_unit": null, "static_permittivity_tensor": null, "electronic_permittivity_tensor": null, "born_charges_e": null, "infrared_active_frequencies_cm-1": null, "permittivity_that_each_adds": null, "other_optical_frequencies_cm-1": null, "highest_polar_longitudinal_frequency_cm-1": null}, "structure": {"cell": {"a": 7.635, "b": 9.559, "c": 9.576, "alpha": 107.63, "beta": 97.19, "gamma": 105.31}, "sites": [["Tb", "2i", 0.0292, 0.7147, 0.9153], ["Tb", "2i", 0.1136, 0.039, 0.7586], ["Tb", "2i", 0.3625, 0.1312, 0.1721], ["Os", "1a", 0, 0, 0], ["I", "2i", 0.0885, 0.3709, 0.8149], ["I", "2i", 0.2028, 0.7302, 0.6403], ["I", "2i", 0.2695, 0.09, 0.4654], ["I", "2i", 0.3633, 0.4623, 0.2771], ["I", "2i", 0.4525, 0.8112, 0.094]], "relaxed_in": "r²SCAN+rVV10", "starting_structure": "a calculated one from the Materials Project"}, "ground_state": {"method": "r²SCAN+rVV10", "program": "our DFT code", "energy_above_hull_meV_per_atom": 0, "magnetic_order_without_4f_moments": "ferromagnetic", "kind_of_order_is_decided_in_this_method": false}, "notes_on_the_results": {"notes": ["No permittivity is given. In r²SCAN+rVV10 the gap is under 0.3 eV, so the crystal was relaxed again in PBEsol+U, with a U of 2.5 eV on Os. These results are for that crystal, and the structure that is given is the one from which it began. The new cell is 1.5% smaller. In PBEsol+U the crystal has no gap, so it screens a steady field completely.", "The remaining notes are on the crystal's structure and ground state.", "The magnetic order is undecided, since a rougher run with opposed spins, which are slight within the atomic spheres, ended near or below parallel spins and wasn't followed up.", "A further run in VASP shows that spin–orbit coupling may open, close or invert a gap in the ground state.", "In r²SCAN+rVV10, a gap as narrow as this crystal's is often half the real one, or less."]}, "run_times": {"this_property": ["Our DFT code, PBEsol+U single point (17 atoms, 18 k-points, spin-polarised): 85 s on 4 vCPUs (Intel Xeon).", "Our DFT code, PBEsol+U relaxation, 2 runs (17 atoms, spin-polarised): 8.6 min (175 k-points, 3 steps) and 11 min (80 k-points, 9 steps) on 16 vCPUs (Intel Xeon).", "Our DFT code, PBEsol+U single point with band energies, 3 runs (17 atoms, 175 k-points, spin-polarised): from 3.9 min (bands at 24 k-points) to 7.7 min (bands at 238 k-points) on 16 vCPUs (Intel Xeon), summing to 18 min.", "Together these used 10 vCPU-hours."]}}